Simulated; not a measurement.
{"formula": "La4Pd12P", "space_group": "I4mm", "property": "optical response and colour of a metal", "method": {"name": "r²SCAN", "program": "dft", "known_error": "In our tests on 21 metals, its reflectance near 633 nm missed the measured one by 4 percentage points in the median, but by 19 to 28 in copper, TiN and AuAl₂, and in an earlier test by 38 in VN."}, "notes": ["The spectrum is that of independent particles, without local fields or spin–orbit coupling. The free electrons' damping isn't calculated, but taken as 0.1 eV. The transitions between bands are smeared by 0.1 eV, and their lifetimes, which would smooth peaks and dips, are left out.", "A reflectance is a flat surface's at normal incidence, and the colour is that of its mirror reflection in daylight. They and ε are means over polarisations. The film is free-standing and has that mean ε, and the sunlight is AM1.5G. The sphere is far smaller than the wavelength, and a value for a range is a mean over photon energy. The dip is the lowest clear local minimum from 390 to 750 nm, and its place is only rough.", "r²SCAN misplaces the f levels of La, so the transitions from or to them are unreliable.", "The lowest plasmon is taken as the first energy at which ε₁ rises through zero with an ε₂ under 2, or under 5 if that zero is sharp. The strongest peak of energy loss can lie far higher. Over 8 eV ε₁ often grazes zero, so the plasmon can be many eV wide, and another zero could have counted. Its energy hasn't been tested against measurement."], "caution": "The crystal's structure or ground state is in some doubt; see the notes after the results.", "structure": {"cell": {"a": 8.557, "c": 8.582}, "sites": [["La", "8c", 0.2473, 0.2473, 0], ["Pd", "2a", 0, 0, 0.0453], ["Pd", "2a", 0, 0, 0.4857], ["Pd", "4b", 0, 0.5, -0.001], ["Pd", "8d", 0.2794, 0, 0.7463], ["Pd", "8d", 0.2503, 0, 0.2566], ["P", "2a", 0, 0, 0.7684]], "relaxed_in": "r²SCAN", "starting_structure": "a guess, made by putting other elements into another crystal's structure, and relaxing or resizing it with learned potentials"}, "values": {"unscreened_plasma_energy_of_free_electrons_eV": 2.97, "polarisation_of_plasmon_and_onset": "none, as they are those of the mean ε", "lowest_plasmon_eV": 10.39, "interband_onset_eV": null, "reflectance_percent": {"450 nm": 49, "550 nm": 45, "633 nm": 44, "650 nm": 44}, "permittivity_at_633_nm": {"ε1": 8.3, "ε2": 15}, "dip_in_reflectance": {"wavelength_nm": 530, "reflectance_percent": 44}, "interband_ε2": {"0.5 eV": 49, "0.75 eV": 17, "1 eV": 17, "1.25 eV": 22, "1.5 eV": 19, "2 eV": 15, "3 eV": 16, "5 eV": 10}, "colour_CIELAB": {"L*": 73, "a*": 2, "b*": -3, "C*": 3}, "sunlight_absorbed_by_an_opaque_piece_percent": 51, "daylight_through_a_10_nm_film_percent": 27, "width_of_hyperbolic_range_eV": 0.0, "absorption_of_a_small_sphere_in_water_um2_per_um3": {"400 to 700 nm": 12, "700 to 1350 nm": 5.6}, "mean_interband_ε2_from_800_to_2500_nm": 22}, "ground_state": {"method": "r²SCAN", "program": "dft", "energy_above_hull_meV_per_atom": 0, "magnetic_order": "none"}, "notes_on_the_results": {"notes": ["The free electrons' plasma energy is 2.97 eV (3.0 across c and 2.9 along c). The mean ε₁ first rises through zero at 0.82 eV, but with an ε₂ of 17 that is too damped to count as a plasmon. The lowest zero that is sharp, or has little loss, is the plasmon at 10.39 eV.", "Up to 8 eV, the mean ε₂ of the transitions between bands has a local peak of 22 at 1.2 eV. It is already over 1 at 0.3 eV, the lowest energy that is looked at, so no onset is given. A clear window, in which it stays under 1 just above the plasmon, is looked for only where the plasmon lies under 5 eV.", "The absorption of a small sphere of it in water has no strong, clear peak between 0.5 and 5 eV, but rises to 52 μm² per μm³ by 5 eV. The sphere's plasmon needs ε₁ near −3.5 and a small ε₂.", "From 4.19 eV to 4.37 eV, ε₁ is negative for one polarisation and positive for another. But to count as hyperbolic it has to be larger in size than ε₂ in both, and no such range is 0.05 eV wide. Within that stretch it comes nearest at 4.34 eV, where ε is −0.15 + 13i across c and 0.20 + 13i along c.", "The remaining notes are on the crystal's structure and ground state.", "The crystal's relaxation moved far from the starting structure."]}, "run_times": {"this_property": ["r²SCAN single point with independent-particle optics (17 atoms, 192 k-points, 48-point k-mesh for the optics, 334 bands, k·p interpolation between the k-points): 3.8 min on 4 vCPUs (AMD EPYC)."]}}